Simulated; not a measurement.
{"formula": "LuNbO4", "space_group": "I4_1/a", "property": "lattice thermal conductivity", "of": {"temperature_K": 600}, "method": {"name": "the phonons' Boltzmann equation by relaxation times, with three-phonon and isotope scattering, and wave-like tunnelling between branches, on forces from r²SCAN", "program": "The DFT code and phono3py 4.13, with our own scripts for the force constants", "known_error": "In our tests near 300 K, some in PBEsol, crystals that were too anharmonic for this method or had imaginary modes came out at 0.3 to 4 times the measured value."}, "notes": ["The crystal is taken as perfectly ordered, and any mixing of its elements on one kind of site, as in a solid solution, would usually lower the conductivity, and greatly if their masses differ widely.", "Wavevectors q are in the reciprocal axes of the conventional cell.", "The remaining notes are on the crystal's structure and ground state.", "In a wide-gap oxide of Ti, V, Nb, Ta, Mo or W, the gap in r²SCAN is typically 0 to 15% below the measured edge of absorption, by our tests."], "caution": "Some of these results are doubtful; see the notes after them.", "structure": {"origin_choice": 2, "cell": {"a": 5.134, "c": 10.816}, "sites": [["Lu", "4a", 0, 0.25, 0.125], ["Nb", "4b", 0, 0.25, 0.625], ["O", "16f", 0.1828, 0.0024, 0.2845]], "relaxed_in": "r²SCAN", "starting_structure": "a guess, made by putting other elements into another crystal's structure, and relaxing or resizing it with learned potentials"}, "values": {"conductivity_W_per_m_K": null}, "ground_state": {"method": "r²SCAN", "program": "dft", "energy_above_hull_meV_per_atom": 0, "magnetic_order": "none"}, "notes_on_the_results": {"notes": ["The conductivity isn't settled, since the fitted force constants give imaginary phonons, among them one of 18i cm⁻¹ at q = (1/3, 1/12, 1/12) (in the Brillouin zone of I4_1/a), with 39% of its kinetic energy on Lu, 32% on Nb and 29% on O, which may be the fit's error or a real instability.", "With the imaginary modes simply left out, phono3py gives 5.1 W/(m K) at 600 K, as a mean over directions, with principal values from 1.6 to 6.9. That is by relaxation times and tunnelling, and without four-phonon scattering. It may be far off, and counts as no value. In our test in DFT, five real crystals with modes of up to 110i cm⁻¹ came out at 0.3 to 1.9 times their measured conductivities.", "A separate calculation of its harmonic spectrum, by frozen waves, found no imaginary mode at its own wavevectors."]}, "run_times": {"this_property": ["Drawing of randomly displaced supercells: 2 s on 4 vCPUs (AMD EPYC).", "r²SCAN single point, 24 runs (60 atoms): from 11 s to 19 s (both of those: 2×2×2 k-mesh) on 16 vCPUs (AMD EPYC), summing to 6.0 min.", "r²SCAN single point, 98 runs: from 12 s (36 atoms, 2×2×2 k-mesh) to 35 s (60 atoms, 6 k-points) on 4 vCPUs (AMD EPYC), summing to 38 min.", "r²SCAN DFPT permittivity and Born charges with their ground state (12 atoms, 75 k-points, further k-points of its own for the field's response): 14 s on 16 vCPUs (Intel Xeon).", "phono3py, harmonic phonons, after a fit of force constants to given forces (12 atoms, 810 q-points): 59 s on 16 vCPUs (AMD EPYC).", "phono3py, phonon Boltzmann transport by relaxation times with three-phonon scattering, after a fit of force constants to given forces (12 atoms, 810 q-points): 3.5 min on 16 vCPUs (AMD EPYC).", "Together these used 5.4 vCPU-hours."]}}